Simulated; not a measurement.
{"formula": "Tm2Ru3Ge5", "space_group": "Ibam", "property": "electric field gradients and quadrupole couplings", "method": {"name": "r²SCAN", "program": "our DFT code", "known_error": "In our tests on 74 crystals, 83 quadrupole couplings of various elements lay typically 10% from the measured ones, and within 25% four times in five, though small ones can be far off."}, "notes": ["The gradients are for atoms at rest. Vzz is the tensor's principal value of largest size. A coupling is the size of eQVzz/h, for the isotope's tabulated quadrupole moment Q (Stone, IAEA, INDC(NDS)-0833, 2021). A site's number counts its element's sites in the structure's order.", "In our tests on five metals of lanthanides with 4f in the core, each relaxed in both codes, our DFT code's and VASP's gradients at atoms other than the lanthanide and Pt differed by up to a quarter, and small ones and their asymmetries by more.", "Any hyperfine field from the 4f moments of Tm is left out.", "The remaining notes are on the crystal's structure and ground state.", "Tm is calculated as trivalent, with its 4f electrons held in the core, so their moment and levels are left out. Its PAW file is pslibrary's, regenerated with an added f projector that was set by agreement with VASP."], "caution": "Some of these results are doubtful; see the notes after them.", "structure": {"cell": {"a": 9.746, "b": 12.41, "c": 5.691}, "sites": [["Tm", "8j", 0.2306, 0.3588, 0], ["Ru", "4a", 0, 0, 0.25], ["Ru", "8j", 0.0913, 0.6482, 0], ["Ge", "4b", 0.5, 0, 0.25], ["Ge", "8g", 0, 0.2063, 0.25], ["Ge", "8j", 0.1764, 0.0872, 0]], "relaxed_in": "r²SCAN", "starting_structure": "a calculated one from the Materials Project"}, "values": {"sites": {"Tm": {"Vzz_1e21_V_per_m2": null}, "Ru1": {"Vzz_1e21_V_per_m2": 6.4, "asymmetry": 0.94, "isotope": "101Ru", "quadrupole_coupling_size_MHz": 71.1, "highest_NQR_line_MHz": 19.0}, "Ru2": {"Vzz_1e21_V_per_m2": -4.9, "asymmetry": 0.55, "isotope": "101Ru", "quadrupole_coupling_size_MHz": 54.5, "highest_NQR_line_MHz": 15.5}, "Ge1": {"Vzz_1e21_V_per_m2": -16.4, "asymmetry": 0.25, "Vzz_axis": "along b", "isotope": "73Ge", "quadrupole_coupling_size_MHz": 77.5, "highest_NQR_line_MHz": 12.9}, "Ge2": {"Vzz_1e21_V_per_m2": 11.0, "asymmetry": 0.79, "Vzz_axis": "at 71° to its shortest bond (to Ru)", "isotope": "73Ge", "quadrupole_coupling_size_MHz": 52.1, "highest_NQR_line_MHz": 8.22}, "Ge3": {"Vzz_1e21_V_per_m2": -14.8, "asymmetry": 0.57, "Vzz_axis": "at 16° to its shortest bond (to Ru)", "isotope": "73Ge", "quadrupole_coupling_size_MHz": 69.9, "highest_NQR_line_MHz": 11.3}}}, "ground_state": {"method": "r²SCAN", "program": "our DFT code", "energy_above_hull_meV_per_atom": 0, "magnetic_order_without_4f_moments": "none"}, "notes_on_the_results": {"notes": ["In 10²¹ V/m², Vzz comes out as +8.85 (asymmetry 0.16) at Tm. That isn't given as a value, since the 4f electrons are frozen as a round shell, which leaves out their own gradient.", "By Löwdin's projections, Ge1's p orbital along the axis of Vzz holds 1.09 electrons, and the two across it 0.85 each on average; Ge2's p orbital along the axis of Vzz holds 0.81 electrons, and the two across it 0.99 each on average; Ge3's p orbital along the axis of Vzz holds 1.06 electrons, and the two across it 0.88 each on average. These counts move charge from anions to cations, so they compare only between sites with like neighbours, and to about 0.03 electron. In our tests such counts followed large changes of a gradient, but not always those of about 10%.", "At Ru1 and Ru2, a coarser mesh of k-points may change the gradient by up to a quarter, or by 0.04 × 10²¹ V/m² where it is small.", "Where the asymmetry is near 1, Vzz's sign and axis say little.", "The remaining notes are on the crystal's structure and ground state.", "Learned potentials relaxed some other structures of this formula and put them higher, and DFT didn't calculate them, so one may still be lower."]}, "run_times": {"this_property": ["Our DFT code, r²SCAN single point with electric field gradients, 2 runs (20 atoms): 24 s (288 k-points) and 41 s (576 k-points) on 16 vCPUs (AMD EPYC).", "Our DFT code, r²SCAN single point (20 atoms, 288 k-points): 21 s on 16 vCPUs (AMD EPYC).", "Together these used 23 vCPU-minutes."]}}